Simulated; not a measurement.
{"formula": "Zr3TiGa2", "space_group": "Cmmm", "property": "Bader charges", "method": {"name": "r²SCAN, with Bader's analysis of the density", "program": "our DFT code", "known_error": "In our tests on over 100 crystals, our DFT code's and VASP's mean charges of an element differed by 0.01 e in the median, and by about 0.3 e at most, in perchlorates, where our DFT code's match a calculation with all the electrons."}, "notes": ["Sites are numbered by element in the order of the structure's list, and are given only where an element's atoms differ by 0.05 e or more.", "A Bader charge is not an oxidation state: in a salt it's usually smaller, and in an alloy it also counts how the atoms share the space.", "Our own script averages the atoms' charges, and gives any maximum of the density on a bond between two like atoms of a non-metal or metalloid to those atoms.", "Electrons between the atoms, as in an electride, count as an atom's unless the density has a maximum there.", "The remaining notes are on the crystal's structure and ground state.", "r²SCAN can give a metal moments that are too large, or that the real one lacks, and can choose the wrong order."], "values": {"mean_charges_e": {"Zr": 0.82, "Ti": 0.54, "Ga": -1.5}, "charges_of_unlike_sites_e": {"Zr1": 0.68, "Zr2": 0.89}, "mean_basin_volumes_Å3": {"Zr": 17.9, "Ti": 14.8, "Ga": 23.5}}, "structure": {"cell": {"a": 4.412, "b": 14.004, "c": 3.743}, "sites": [["Zr", "2a", 0, 0, 0], ["Zr", "4i", 0, 0.3259, 0], ["Ti", "2c", 0.5, 0, 0.5], ["Ga", "4j", 0, 0.1527, 0.5]], "relaxed_in": "r²SCAN", "starting_structure": "a calculated one from the Alexandria database"}, "ground_state": {"method": "r²SCAN", "program": "our DFT code", "energy_above_hull_meV_per_atom": 84, "magnetic_order": "antiferromagnetic"}, "run_times": {"this_property": ["Our DFT code, r²SCAN single point with Bader charges (12 atoms, 384 k-points, spin-polarised): 38 s on 16 vCPUs (Intel Xeon)."]}}